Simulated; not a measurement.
{"material": "amorphous Zr₇₅Lu₁₆Y₉ oxide", "family": "amorphous high-κ oxides", "design": {"base": "Zr", "second": "Lu", "second_percent": 16, "third": "Y", "third_percent": 9, "fourth": null, "fourth_percent": 0, "nitrogen": 0}, "nominal_atomic_percent": {"Lu": 5.57, "O": 65.22, "Y": 3.13, "Zr": 26.09}, "method": "One cell of this glass, which learned potentials quenched from the melt and DFT then relaxed. One cell's values scatter about the glass's. Springs kept the hot anions from pairing. So fast a quench leaves more disorder than a real glass has, and the composition may really crystallise or unmix. VASP then calculated the cells in r²SCAN+rVV10 at one k-point, without spin. A cell counts as relaxed if no force is over 0.15 eV/Å. A learned potential proposes how the ions follow a strain or a field, and directions in which it slides are pinned. That can leave one cell's modulus a fifth too high. The moduli are Voigt's averages, an upper bound. Neighbours are counted within 1.32 times the cation's usual distance to its three nearest anions, and their means are over the cations. The mean bond length averages each kind of bond's median. The formation energy is from the elements' crystals and molecules, whose runs had their own cutoff and k-meshes, with no correction. The electrons' responses are plain r²SCAN's. The spectrum is of independent electrons on a finer mesh, with the empty bands raised by HSE06's shift. Tauc's line is fitted where α is 30,000 to 200,000 per cm, and no gap is given where it ends well below the cells' lowest transitions. The index is at 633 nm, from ε∞ in a finite field, with that spectrum's dispersion.", "check_against_measurements": {"summary": "Against measurements on dense films and bulk glasses of oxides and oxynitrides, this method's mean error, and its root-mean-square error in a change, were: density 1% low and 5% (45 cases); Young's modulus 18% low and 21% (29 cases); index 1% high and 3% (34 cases); dielectric constant κ 3% low and 37% (76 cases); Tauc gap 13% low and 23% (31 cases, and 1 with no value). Over amorphous materials of all sorts, they were 1% high and 2% for 50 bond lengths, and 1% high and 13% for 53 coordination numbers. No formation energy or thermal conductivity was compared.", "properties": {"density": {"bar": "met", "least_change_taken_as_resolved": "12%"}, "Young's modulus": {"bar": "missed, with an error in a change of 21% (23% among films), against a bar of 11% and 64% for predicting no change", "least_change_taken_as_resolved": "26%"}, "refractive index": {"bar": "missed, with an error in a change of 4.1% among films, against a bar of 3.5% and 19% for predicting no change", "least_change_taken_as_resolved": "7%"}, "dielectric constant κ": {"bar": "missed, with an error in a change of 37% (45% among films), against a bar of 15% and 90% for predicting no change", "least_change_taken_as_resolved": "57%"}, "Tauc gap": {"bar": "missed, with an error in a change of 23%, against a bar of 9% and 39% for predicting no change", "least_change_taken_as_resolved": "26%"}, "mean bond length": {"bar": "missed, with an error in a change of 2.7% among films, against a bar of 2% and 22% for predicting no change", "least_change_taken_as_resolved": "4%"}, "mean coordination number": {"bar": "missed, with an error in a change of 13% (15% among films), against a bar of 10% and 69% for predicting no change", "least_change_taken_as_resolved": "17%"}}}, "known_limit": "In the comparison with measurements, five of nine films with much La or Zr had a calculated κ of 1.6 to 1.8 times the measured one, though two of LaLuO₃ had a third too little. So a rise in κ that comes from adding either may not be real.", "atoms_in_the_cell": {"Lu": 5, "O": 64, "Y": 3, "Zr": 26}, "density_g_per_cm3": 5.979, "youngs_modulus_gpa": 114.112, "mean_coordination": 6.412, "mean_bond_length_angstrom": 2.167, "formation_energy_ev_per_atom": -3.677, "static_dielectric_constant": 21.176, "refractive_index": 2.137, "tauc_gap_ev": 5.068, "bulk_modulus_gpa": 73.537, "shear_modulus_gpa": 45.962, "electronic_dielectric_constant": 4.414, "hse06_gap_between_levels_at_gamma_ev": 4.902, "failures": [], "structure_from_the_learned_potential": {"cubic_cell_side_angstrom": 10.843, "positions_angstrom": {"Lu": [[4.871, 9.492, 9.252], [1.599, 7.929, 2.303], [1.787, 0.299, 0.038], [9.174, 8.483, 4.581], [1.095, 10.403, 7.18]], "O": [[9.228, 2.218, 10.526], [2.503, 2.633, 7.126], [6.38, 4.157, 3.612], [1.149, 6.535, 7.91], [0.196, 8.901, 8.471], [0.038, 0.759, 1.437], [10.366, 8.107, 2.634], [3.45, 0.685, 1.471], [3.285, 6.425, 2.203], [0.134, 9.126, 5.642], [6.523, 3.218, 8.68], [9.565, 3.355, 7.926], [9.438, 10.357, 10.171], [3.773, 3.904, 5.333], [8.601, 2.012, 2.796], [2.263, 9.694, 3.065], [2.731, 9.42, 9.613], [7.824, 10.61, 1.135], [3.213, 2.029, 9.981], [5.325, 9.665, 7.19], [4.993, 8.254, 0.109], [0.661, 6.59, 0.564], [8.129, 1.368, 5.597], [7.864, 8.706, 2.732], [7.402, 7.313, 5.11], [6.186, 6.84, 1.951], [7.902, 5.311, 7.307], [0.608, 1.148, 5.724], [9.438, 10.541, 3.57], [0.877, 0.84, 8.925], [5.259, 7.103, 7.954], [0.854, 2.962, 0.309], [2.931, 6.371, 10.246], [3.003, 6.342, 6.168], [9.028, 3.919, 5.25], [8.791, 7.961, 0.376], [5.707, 1.515, 6.428], [0.08, 4.775, 2.229], [7.053, 9.421, 9.721], [6.234, 5.597, 10.362], [5.625, 9.732, 2.336], [0.192, 2.825, 3.74], [5.436, 0.699, 9.781], [9.485, 6.726, 9.064], [5.681, 1.371, 3.257], [4.504, 9.037, 4.592], [6.627, 2.219, 0.645], [2.593, 8.87, 6.751], [8.813, 4.576, 0.928], [1.393, 6.608, 4.143], [3.477, 1.347, 4.584], [8.949, 5.928, 3.448], [7.056, 9.902, 4.749], [8.451, 9.207, 7.126], [10.119, 6.461, 5.888], [4.226, 4.455, 8.274], [7.906, 0.975, 8.141], [4.412, 4.075, 0.957], [0.859, 9.16, 0.52], [6.303, 3.983, 6.12], [2.456, 3.971, 3.229], [1.079, 4.429, 5.83], [5.064, 6.501, 4.686], [0.856, 4.33, 8.791]], "Y": [[4.484, 2.243, 8.161], [6.77, 4.229, 1.446], [1.998, 4.679, 1.055]], "Zr": [[0.013, 2.548, 9.299], [2.402, 4.692, 7.491], [7.322, 0.205, 3.053], [1.138, 7.475, 6.074], [3.269, 5.567, 4.166], [7.634, 0.869, 10.161], [9.028, 8.747, 9.011], [10.604, 4.913, 4.276], [10.031, 2.811, 1.544], [4.584, 2.0, 0.527], [10.02, 5.441, 7.738], [1.439, 7.829, 9.748], [7.777, 2.863, 7.126], [9.811, 1.428, 4.538], [6.094, 8.063, 3.721], [4.591, 6.355, 0.512], [7.466, 5.288, 4.998], [1.991, 2.628, 5.038], [7.046, 10.571, 6.663], [9.895, 9.855, 1.389], [4.372, 7.943, 6.351], [9.645, 6.36, 1.455], [3.914, 10.624, 3.315], [5.303, 2.692, 4.793], [6.884, 8.647, 0.855], [6.11, 5.295, 8.395]]}}, "structure_relaxed_by_dft": {"cubic_cell_side_angstrom": 10.801, "positions_angstrom": {"Lu": [[4.842, 9.444, 9.204], [1.594, 7.851, 2.286], [1.748, 0.326, 0.11], [9.141, 8.561, 4.673], [1.141, 10.385, 7.16]], "O": [[9.236, 2.203, 10.439], [2.441, 2.607, 7.175], [6.245, 4.085, 3.624], [1.146, 6.528, 7.829], [0.197, 8.892, 8.433], [10.784, 0.741, 1.48], [10.302, 7.993, 2.677], [3.423, 0.644, 1.504], [3.308, 6.39, 2.171], [0.224, 9.12, 5.605], [6.537, 3.205, 8.683], [9.561, 3.36, 7.874], [9.406, 10.323, 10.142], [3.703, 3.864, 5.395], [8.534, 2.077, 2.756], [2.204, 9.634, 3.082], [2.71, 9.415, 9.596], [7.772, 10.601, 1.121], [3.215, 2.135, 10.062], [5.282, 9.621, 7.127], [4.978, 8.23, 0.121], [0.675, 6.563, 0.508], [7.895, 1.412, 5.482], [7.873, 8.74, 2.716], [7.42, 7.285, 5.074], [6.219, 6.807, 1.931], [7.887, 5.281, 7.219], [0.487, 1.207, 5.757], [9.354, 10.585, 3.63], [0.911, 0.823, 8.924], [5.277, 7.105, 7.985], [0.884, 2.877, 0.313], [2.949, 6.356, 10.165], [3.03, 6.298, 6.111], [8.988, 3.828, 5.228], [8.765, 7.942, 0.363], [5.58, 1.476, 6.481], [0.133, 4.784, 2.187], [7.03, 9.398, 9.644], [6.27, 5.579, 10.326], [5.592, 9.679, 2.328], [0.205, 2.843, 3.703], [5.396, 0.709, 9.778], [9.426, 6.719, 8.972], [5.583, 1.366, 3.216], [4.432, 8.877, 4.526], [6.644, 2.24, 0.655], [2.627, 8.8, 6.772], [8.831, 4.54, 0.819], [1.43, 6.517, 4.096], [3.401, 1.286, 4.625], [8.789, 5.695, 3.334], [6.935, 9.857, 4.724], [8.459, 9.222, 7.014], [10.084, 6.468, 5.785], [4.228, 4.469, 8.266], [7.903, 0.981, 8.072], [4.457, 4.086, 0.98], [0.833, 9.113, 0.542], [6.237, 3.946, 6.129], [2.525, 3.898, 3.2], [1.018, 4.417, 5.834], [5.165, 6.38, 4.688], [0.894, 4.37, 8.817]], "Y": [[4.448, 2.256, 8.226], [6.808, 4.239, 1.499], [2.042, 4.612, 0.976]], "Zr": [[0.077, 2.556, 9.219], [2.414, 4.687, 7.452], [7.273, 0.234, 3.048], [1.177, 7.44, 5.99], [3.329, 5.497, 4.113], [7.628, 0.908, 10.107], [8.995, 8.744, 8.938], [10.54, 4.914, 4.22], [10.001, 2.799, 1.508], [4.61, 1.985, 0.623], [10.006, 5.428, 7.659], [1.442, 7.808, 9.694], [7.755, 2.87, 7.089], [9.681, 1.573, 4.548], [6.103, 8.012, 3.688], [4.603, 6.312, 0.488], [7.368, 5.257, 4.952], [1.935, 2.609, 5.05], [6.972, 10.567, 6.618], [9.825, 9.783, 1.419], [4.399, 7.881, 6.337], [9.616, 6.314, 1.389], [3.872, 10.547, 3.325], [5.23, 2.633, 4.824], [6.859, 8.641, 0.841], [6.127, 5.268, 8.369]]}}, "run_times": ["melt and quench on the learned potential PET-MAD-S 1.6 (with VASP's single points, to correct its pressure), 6 runs (98 to 103 atoms): 7,264 to 11,682 s each on 4 vCPUs (AMD EPYC).", "r²SCAN+rVV10 relaxation in VASP, 6 runs (98 to 103 atoms): 405 to 1,722 s each on 16 vCPUs (AMD EPYC, Intel Xeon).", "r²SCAN response to a field in VASP, 4 runs (98 to 103 atoms): 1,251 to 2,973 s each on 16 vCPUs (AMD EPYC, Intel Xeon).", "r²SCAN+rVV10 force constants in VASP, 4 runs (98 to 103 atoms): 623 to 957 s each on 16 vCPUs (AMD EPYC, Intel Xeon).", "r²SCAN+rVV10 elastic constants in VASP, 6 runs (98 to 103 atoms): 1,071 to 1,890 s each on 16 vCPUs (AMD EPYC, Intel Xeon).", "HSE06 levels in VASP, 4 runs (98 to 103 atoms): 281 to 593 s each on 16 vCPUs (AMD EPYC, Intel Xeon).", "r²SCAN optical spectrum in VASP, 4 runs (98 to 103 atoms): 918 to 1,207 s each on 16 vCPUs (AMD EPYC, Intel Xeon)."]}